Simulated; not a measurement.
{"formula": "CaCl2·6H2O", "space_group": "P321", "property": "relaxed structure and formation energy", "method": {"name": "r²SCAN+rVV10", "program": "dft", "known_error": "On molecular and organic crystals with hydrogen in our tests, none with a Hubbard U, it put 14 formation energies 0.1 eV per atom below their measured enthalpies, and made volumes 5% too small, on average. Its competing phases and elements may have used any of our builds. Put on one zero, their energies agreed within 0.13 meV per atom in nine of ten, but about one magnetic run in fifty ended in another state."}, "notes": ["A learned potential took the relaxation's first steps, and DFT finished it. No distortion of lower symmetry was looked for, except any that an order of spins or orbitals brings, so the crystal may be unstable against one.", "The hull is built from a list of measured and predicted phases of these elements, in the same method. Most of those were relaxed by a learned potential and then loosely by DFT, which in a few left the potential's cell as it was.", "The formation energy leaves out zero-point energy, which matters with so much hydrogen.", "A label such as O1 counts that element's sites, in the structure's order.", "The formation energy is relative to fcc Ca, O₂ molecules, H₂ molecules and Cl₂ molecules.", "Our list of phases has no other structure of this formula, so none was compared.", "The gap in r²SCAN+rVV10 is typically 20 to 30% too narrow, by our tests."], "values": {"formation_energy_eV_per_atom": -1.34, "energy_above_hull_meV_per_atom": 0, "cohesive_energy_eV_per_atom": 3.72, "band_gap_eV": 5.47, "gap_is_direct": true, "least_direct_gap_eV": 5.47, "density_g_per_cm3": 1.8, "volume_Å3_per_atom": 9.61, "magnetic_order": "none", "dimensions_of_bonding": 1, "is_polar": false, "nearest_neighbours_Å": {"O–H": 0.97, "H–Cl": 2.21, "Ca–O": 2.44}, "neighbours": {"Ca": "9 O (3 at 2.44 and 6 at 2.54 Å) [CaO₉ tricapped trigonal prism]", "O1": "2 H at 0.97 Å (106° apart) and 1 Ca at 2.44 Å", "O2": "2 H at 0.98 Å (105° apart) and 2 Ca at 2.54 Å (Ca–O–Ca 98°)", "H1": "1 O at 0.97 Å, facing 1 Cl at 2.21 Å (O–H···Cl 165°)", "H2": "1 O at 0.98 Å, facing 1 Cl at 2.24 Å (O–H···Cl 162°)", "Cl": "6 H (3 at 2.21 and 3 at 2.24 Å)"}, "shortest_distances_of_other_pairs_Å": {"Ca–Ca": 3.83}, "lowest_mixture_of_other_formulas": [{"formula": "CaCl2·4H2O", "space_group": "P-1", "share_of_atoms": 0.714, "formation_energy_eV_per_atom": -1.446, "structure_is_from": "the Materials Project"}, {"formula": "H2O", "space_group": "R-3", "share_of_atoms": 0.286, "formation_energy_eV_per_atom": -1.067, "structure_is_from": "the Materials Project"}], "energy_above_that_mixture_meV_per_atom": -2}, "measured": ["Measured at an unlisted temperature: a = 7.876 Å and c = 3.954 Å (Leclaire and Borel, Acta Crystallographica B, 1977; COD 1001770). The relaxed volume is 5.0% smaller. In the measured cell, the relaxed fractional coordinates put every atom but H within 0.04 Å of its measured place, and every H within 0.11 Å. A measured place of H is often rough, above all where it was found with X-rays, which hardly see H and put it too near the atom that it is bonded to.", "The measured refractive index is 1.492, for light polarised along c, on crystals grown from solution (McMurdie et al., NBS Monograph 25, Section 12, 1975).", "The measured refractive index is 1.55, for light polarised in the basal plane, on crystals grown from solution (McMurdie et al., NBS Monograph 25, Section 12, 1975).", "Measured: density 1718 kg/m³ (hexagonal, 277 K).", "Measured: density 1.68 g/cm³ (trigonal, 290 K).", "Measured: formation enthalpy -2609 kJ/mol for CaCl2(H2O)6 (298 K).", "Measured: formation enthalpy -623.15 kcal/mol for CaCl2(H2O)6 (single crystal, 298 K).", "Measured: volume 10.12 Å³/atom (diffraction).", "Measured: volume 10.11 Å³/atom (diffraction)."], "structure": {"cell": {"a": 7.796, "c": 3.835}, "sites": [["Ca", "1a", 0, 0, 0], ["O", "3e", 0.3126, 0, 0], ["O", "3f", 0.7867, 0, 0.5], ["H", "6g", 0.0997, 0.4374, 0.8975], ["H", "6g", 0.1137, 0.7674, 0.4731], ["Cl", "2d", "1/3", "2/3", 0.5659]], "relaxed_in": "r²SCAN+rVV10", "before_relaxation": {"source": "a measured one from the Crystallography Open Database", "space_group": "P321", "cell": {"a": 7.876, "c": 3.954}, "sites": [["Ca", "1a", 0, 0, 0], ["O", "3e", 0.3112, 0, 0], ["O", "3f", 0.7875, 0, 0.5], ["H", "6g", 0.1076, 0.4368, 0.9193], ["H", "6g", 0.1173, 0.7743, 0.4922], ["Cl", "2d", "1/3", "2/3", 0.5749]]}}, "notes_on_the_results": {"notes": ["Through its 9 O, Ca shares faces with 2 Ca. That count leaves out Cl.", "The strongest bonds, judged by their lengths, form chains and single Cl atoms, and the shortest contact between those is H–Cl at 2.21 Å. Between atoms other than H it is O–Cl at 3.16 Å.", "The relaxed crystal is itself among the listed phases, one from the Materials Project, and the Materials Project or the COD lists a sample in its space group.", "No moments survive from a start with parallel spins.", "The band gap is direct, at Γ."]}, "run_times": {"relaxation_and_ground_state": ["r²SCAN+rVV10 single point (21 atoms, 45 k-points, spin-polarised): 14 s on 4 vCPUs (AMD EPYC).", "r²SCAN+rVV10 relaxation, 2 runs (21 atoms): 8 s (250 k-points, 2 steps) and 9 s (45 k-points, 8 steps) on 16 vCPUs (AMD EPYC).", "r²SCAN+rVV10 single point with band energies (21 atoms, 45 k-points, bands at 65 k-points): 8 s on 16 vCPUs (AMD EPYC).", "r²SCAN+rVV10 single point with band energies (21 atoms, 45 k-points, bands at 3 k-points): 8 s on 4 vCPUs (AMD EPYC).", "Together these used 8.1 vCPU-minutes."]}}